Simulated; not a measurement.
{"formula": "C17H15N3O4S", "space_group": "P-1", "property": "point defect", "of": {"defect": "N vacancy", "site": ["N", "2i", 0.1145, 0.4475, 0.6928]}, "method": {"name": "r²SCAN+rVV10 supercell at one k-point, searched from several starting structures in PBEsol, corrected for its size, and set against HSE06's band edges", "program": "VASP 6.6.1, with our DFT code for the band edges and the permittivity, and pydefect 0.10.1 for the correction", "known_error": "Seven anion vacancies' levels were 0.6 eV from measured ones on average; formation energies were 0.5 eV off for Schottky and Frenkel pairs, nearly all in halides, and a like calculation of neutral oxygen vacancies was 0.8 eV off."}, "notes": ["Charges from +3 to −3 were calculated, in a supercell of 160 atoms whose images lie 9.9 Å apart. There, at one mean-value k-point, away from Γ, VASP relaxed 24 defect structures with PBEsol, and then, with r²SCAN+rVV10, the best at each charge that the defect held. A relaxation stops, often at its first step in the second functional, once it is predicted to gain under 4 meV more in the first or 8 meV in the second, and that gain is counted. One that runs out of steps may have up to 50 meV left. The size correction (after Kumagai and Oba) uses a static permittivity of 2.9 to 4.4 by axis. Of three sites it is on the one that is lowest at a charge of +1, by 0.08 and 0.55 eV in PBEsol. Its other charges were started only there, and on another site its levels may differ.", "Only the nearest neighbours are listed, so longer bonds may be left out.", "The remaining notes are on the crystal's structure and ground state.", "In a crystal of molecules, the gap in r²SCAN+rVV10 was typically 35 to 45% narrower than by G₀W₀ in our tests."], "caution": "Some of these results are doubtful; see the notes after them.", "values": {"stable_charges": null, "transition_levels": null, "formation_energy_with_fermi_level_at_valence_band_top_eV": null, "formation_energy_with_fermi_level_in_mid_gap_eV": null}, "structure": {"cell": {"a": 7.159, "b": 9.186, "c": 12.96, "alpha": 67.66, "beta": 85.75, "gamma": 73.79}, "sites": [["C", "2i", 0.0143, 0.2734, 0.2995], ["C", "2i", 0.0929, 0.1124, 0.3527], ["C", "2i", 0.0783, 0.6198, 0.643], ["C", "2i", 0.185, 0, 0.2951], ["C", "2i", 0.2084, 0.3857, 0.6145], ["C", "2i", 0.2077, 0.7996, 0.9095], ["C", "2i", 0.2216, 0.5253, 0.5205], ["C", "2i", 0.2678, 0.3507, 0.9862], ["C", "2i", 0.2791, 0.2278, 0.6157], ["C", "2i", 0.2791, 0.288, 0.9029], ["C", "2i", 0.3124, 0.5082, 0.4256], ["C", "2i", 0.3692, 0.2118, 0.521], ["C", "2i", 0.3862, 0.3494, 0.4293], ["C", "2i", 0.3794, 0.8345, 0.058], ["C", "2i", 0.3865, 0.7719, 0.9745], ["C", "2i", 0.4346, 0.3198, 0.0474], ["C", "2i", 0.4548, 0.1936, 0.8809], ["H", "2i", 0.0911, 0.0599, 0.4432], ["H", "2i", 0.0224, 0.3278, 0.2099], ["H", "2i", 0.1035, 0.9101, 0.3084], ["H", "2i", 0.0794, 0.872, 0.9357], ["H", "2i", 0.1303, 0.4222, 1.0033], ["H", "2i", 0.1931, 0.0658, 0.2056], ["H", "2i", 0.2243, 0.8611, 0.8202], ["H", "2i", 0.185, 0.682, 0.9205], ["H", "2i", 0.2649, 0.121, 0.686], ["H", "2i", 0.3314, 0.9297, 0.3307], ["H", "2i", 0.2413, 0.9056, 0.0756], ["H", "2i", 0.3274, 0.6122, 0.3528], ["H", "2i", 0.4274, 0.0916, 0.5186], ["H", "2i", 0.427, 0.3693, 0.1118], ["H", "2i", 0.4622, 0.1426, 0.8173], ["O", "2i", 0.0534, 0.183, 0.8153], ["O", "2i", 0.0922, 0.57, 0.1395], ["O", "2i", 0.4582, 0.8161, 0.6654], ["O", "2i", 0.4779, 0.5575, 0.7422], ["N", "2i", 0.1145, 0.4475, 0.6928], ["N", "2i", 0.1403, 0.6659, 0.541], ["N", "2i", 0.49, 0.3236, 0.3341], ["S", "2i", 0.0689, 0.3296, 0.8248]], "relaxed_in": "r²SCAN+rVV10", "starting_structure": "a measured one from the Crystallography Open Database"}, "ground_state": {"method": "r²SCAN+rVV10", "program": "our DFT code", "energy_above_hull_meV_per_atom": 319, "magnetic_order": "none"}, "notes_on_the_results": {"notes": ["The band edges are HSE06's, by our DFT code, 2.9 eV apart. Aligned by the mean electrostatic potential, HSE06's valence-band top lies 0.32 eV below r²SCAN+rVV10's, and its conduction-band bottom 0.43 eV above r²SCAN+rVV10's, whose gap is 2.18 eV with the supercell's settings. Unless it is said below, a deep level stays put while those edges move, so its depth changes by that edge's shift.", "The defect's levels aren't settled, since at a charge of +1 a run didn't finish or didn't settle.", "The study goes on without counting those runs of the defect, so none of the numbers below is settled. As the Fermi level rises through the gap, the defect's charge goes from +1 to 0, then −1. (+1/0) lies 1.89 eV above the valence-band top and 1.05 eV below the conduction-band bottom. (0/−1) lies 2.83 eV above the valence-band top and 0.10 eV below the conduction-band bottom. At a charge of 0 the electron has a wide orbital made of the band's own states, so that electron's energy is counted from the conduction-band bottom, and moves with it from r²SCAN to HSE06.", "At a charge of +1, its 2 nearest C (at first 1.39 to 1.42 Å away) move by up to 0.7 Å outwards, and one C and one S have formed a bond of 1.81 Å. At a charge of 0, with one unpaired electron and 63% of the atoms' spin on four C and one O, one O atom nearby moves 1.0 Å towards the site, and then has 1 S at 1.44 Å, and one C and one S have formed a bond of 1.76 Å. At a charge of −1, one H atom nearby moves 1.2 Å towards the site, and then has 1 C at 1.09 Å, while 4 other H atoms move 0.7 to 0.9 Å, and two C have formed a bond of 1.54 Å.", "Formation energy, not settled: 2.25 eV with the Fermi level in mid-gap (0.79 eV at the valence-band top and 2.58 eV at the conduction-band bottom), with a chemical potential, counted from the element at 0 K, of −0.48 eV for N, in equilibrium with elemental C, solid H₂O from the Materials Project, solid (NH₄)₂S₅ from the Materials Project, solid (NH₄)₂S from OQMD and solid (NH₄)₂CO₃·H₂O from OQMD. By these energies the crystal can't form from H₂, N₂ and O₂ at 1000 K and 1 bar (−0.71 eV for H, −1.03 eV for N and −1.10 eV for O), so, of the growths that its competing phases allow, the one that needs the least of those gases is taken, whether or not it is the best. These energies put the crystal 319 meV per atom above its competing phases of other formulas, so it is taken as level with them, which narrows the chemical potentials' range or fixes them.", "At a charge of 0 the defect can capture a hole from the valence-band top, which frees 1.89 eV. Its luminescence isn't settled, since its levels aren't, so these numbers are only for information. The atoms then move, by 1.7 amu^½ Å in mass-weighted distance, and give 0.25 eV to phonons, so the emission peaks at 1.64 eV. Of that relaxation, 0.07 eV is the correction for the cell's size, mostly for the ions' polarisation beyond it. The motion and its forces are only those within the cell. By the forces that set off that motion, the phonons' mean energy is 142 meV, and so the Huang–Rhys factor is 1.7. That makes the band 0.44 eV wide at half its height in the cold, and 0.44 eV at 300 K. The two states' parabolas cross 2.7 eV up, which is the classical barrier to capture without light. Any error in HSE06's gap passes into these energies.", "At a charge of +1 at least one starting structure didn't settle, or rearranged the whole cell, and is left out.", "The remaining notes are on the crystal's structure and ground state.", "Its volume ends 9% smaller than in the measured structure from which it began. The calculation leaves out thermal and zero-point expansion."]}, "run_times": {"this_property": ["Our DFT code, r²SCAN single point, 2 runs (80 atoms): 23 s (18 k-points) and 38 s (64 k-points) on 16 vCPUs (Intel Xeon).", "Our DFT code, r²SCAN single point with band energies, 4 runs (80 atoms): from 25 s (24 k-points, bands at 4 k-points) to 46 s (18 k-points, bands at 15 k-points) on 16 vCPUs (Intel Xeon), summing to 2.5 min.", "Our DFT code, HSE06 single point with band energies (80 atoms, 12 k-points, bands at 2 k-points): 5.9 min on 32 vCPUs (Intel Xeon).", "Our DFT code, r²SCAN DFPT Γ-point phonons, permittivity and Born charges with their ground state (80 atoms, 24 k-points, further k-points of its own for the field's response): 11 min on 16 vCPUs (Intel Xeon).", "pydefect, finite-size charge corrections, 25 runs: 2 to 5 s each on 4 vCPUs, summing to 62 s.", "Its runs, timed or not, include those on the perfect crystal, and any on an element, but not those behind its hull of competing phases."]}}